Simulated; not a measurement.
{"formula": "Co2AlSi2", "space_group": "P-3m1", "property": "dilute substitutional solute", "of": {"solute": "Sn"}, "method": {"name": "r²SCAN supercell, relaxed in a fixed cell and corrected for its strain", "program": "dft", "known_error": "In pure non-magnetic metals, plain r²SCAN missed 22 measured heats of solution by 0.13 eV on average and up to 0.5, 32 changes of volume by 0.6 Å³ and up to 3.8, with transition metals' the worst, and 18 bindings with a vacancy by 0.07 eV and up to 0.2, and all three heats at saturation were 0.3 to 0.7 eV too high; no compound was checked."}, "notes": ["One atom of Sn took the place of one of Si or Al or Co in a supercell of 70 atoms that repeats every 10.0 Å, and the atoms were relaxed in the fixed cell. Each of three unlike sites was calculated.", "The remaining notes are on the crystal's structure and ground state.", "A real form can lie above another if it is made at high pressure or temperature. DFT can also misrank two forms, as r²SCAN puts rutile above anatase, and hcp Co above bcc.", "r²SCAN puts the magnetic metals Cr, Fe and Co too low in energy beside many of their compounds, so one that has been made can seem unstable, most of all where that element is among its competing phases."], "structure": {"cell": {"a": 3.894, "c": 4.583}, "sites": [["Co", "2d", "1/3", "2/3", 0.1618], ["Al", "1a", 0, 0, 0], ["Si", "2d", "1/3", "2/3", 0.6519]], "relaxed_in": "r²SCAN", "starting_structure": "a calculated one from the Materials Project"}, "values": {"replaces": "Si", "heat_of_solution_from_its_element_eV": 1.49, "chemical_potential_of_the_replaced_atom_for_that_heat_from_its_element_eV": -0.2, "heat_of_solution_at_saturation_eV": 1.49, "change_of_volume_Å3_per_solute_atom": 10.0}, "ground_state": {"method": "r²SCAN", "program": "dft", "energy_above_hull_meV_per_atom": 31, "magnetic_order": "none"}, "notes_on_the_results": {"notes": ["Its heat of solution on Si is 1.49 eV, counted from grey Sn (space group Fd-3m). That is for the growth of the host that favours the solute most, with a chemical potential, counted from the element at 0 K, of −0.20 eV for Si, in equilibrium with solid CoSi₂ from the Materials Project, solid Co₆Al₅Si from Alexandria and solid Co₂Al₃Si (structure by analogy). The heat would be 1.97 eV on Al and 3.56 eV on Co, in the growth that favours each. None of the compounds of Sn that were calculated would form first in that growth, so the heat at saturation is the same. The higher the heat at saturation, the less dissolves. r²SCAN puts grey tin about 0.1 eV too low beside the metal, which raises a heat that is counted from it.", "With the Sn on Si, relaxing moves the nearest atoms: 5 Co by 0.07 to 0.18 Å outwards; 3 Si by 0.11 Å outwards. The Sn ends 0.06 Å off the site, and as nearest neighbours has 5 Co at 2.36 to 2.51 Å and 3 Si at 2.72 Å. By the cell's stress and the host's bulk modulus, each atom of Sn would swell the crystal by 10.0 Å³, or 83% of a mean atom's volume. For the fixed cell's strain, 0.05 eV has been taken off its energy there. For a large misfit, larger cells changed the heats by up to 0.2 eV in our three tests, and may change them by more. This state has no moments, and no run started with one on the solute.", "On Al the Sn would change the volume by +7.8 Å³, and has 6 Co at 2.43 Å and 6 Si at 2.84 Å. On Co it would change the volume by +18.0 Å³, and has 5 Si at 2.43 to 2.78 Å, 3 Al at 2.62 Å and 3 Co at 2.64 Å.", "No site between the atoms was calculated. Each cell was relaxed again after the Sn had been pushed 0.3 Å off its place, so that no symmetry could hold it. That gained no more than 0.02 eV. A lower form may still have been missed. Zero-point motion and the entropy of vibrations are left out.", "The remaining notes are on the crystal's structure and ground state.", "The crystal lies 31 meV per atom above another structure of this formula, one from our own calculations in space group P3m1."]}, "run_times": {"this_property": ["Choice of a supercell: 3 s on 16 vCPUs (AMD EPYC).", "r²SCAN single point (5 atoms, 2,520 k-points): 24 s on 4 vCPUs (AMD EPYC).", "r²SCAN single point, 2 runs (5 atoms, 2,520 k-points): 43 s each on 4 vCPUs (AMD EPYC).", "r²SCAN single point, 6 runs (70 atoms): from 60 s (3×3×3 k-mesh, spin-polarised) to 5.7 min (180 k-points) on 16 vCPUs (AMD EPYC), summing to 18 min.", "r²SCAN relaxation in a fixed cell, 9 runs (70 atoms, 3×3×3 k-mesh): from 30 s (4 steps) to 97 s (5 steps) on 16 vCPUs (AMD EPYC), summing to 11 min.", "Together these used 7.8 vCPU-hours.", "Its runs, timed or not, include those on the perfect crystal, but not any shared ones behind its elements' energies and its competing phases."]}}